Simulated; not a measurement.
{"formula": "Ca2Pt3Ga5", "space_group": "Ibam", "property": "electric field gradients and quadrupole couplings", "method": {"name": "r²SCAN", "program": "dft", "known_error": "These runs use's own PAW data, which differ from the ground state's."}, "notes": ["The gradients are for atoms at rest. Vzz is the tensor's principal value of largest size. A coupling is the size of eQVzz/h, for the isotope's tabulated quadrupole moment Q (Stone, IAEA, INDC(NDS)-0833, 2021). A site's number counts its element's sites in the structure's order.", "Spin–orbit coupling is left out, which can move the gradients at and beside Pt. In our tests it moved some heavy elements' by next to nothing, and Bi's in Bi₂Se₃ by over half."], "caution": "Some of these results are doubtful; see the notes after them.", "values": {"sites": {"Ca": {"Vzz_1e21_V_per_m2": 1.38, "asymmetry": 0.32, "isotope": "43Ca", "quadrupole_coupling_size_MHz": 1.36, "highest_NQR_line_MHz": 0.288}, "Pt1": {"Vzz_1e21_V_per_m2": -5.24, "asymmetry": 0.73, "Vzz_axis": "along a"}, "Pt2": {"Vzz_1e21_V_per_m2": -14.5, "asymmetry": 0.79, "Vzz_axis": "at 51° to its shortest bond (to Ga)"}, "Ga1": {"Vzz_1e21_V_per_m2": -8.34, "asymmetry": 0.46, "isotope": "69Ga", "quadrupole_coupling_size_MHz": 34.5, "highest_NQR_line_MHz": 17.8}, "Ga2": {"Vzz_1e21_V_per_m2": -5.09, "asymmetry": 0.81, "isotope": "69Ga", "quadrupole_coupling_size_MHz": 21.1, "highest_NQR_line_MHz": 11.6}, "Ga3": {"Vzz_1e21_V_per_m2": -9.23, "asymmetry": 0.57, "isotope": "69Ga", "quadrupole_coupling_size_MHz": 38.2, "highest_NQR_line_MHz": 20.1}}}, "structure": {"cell": {"a": 10.166, "b": 12.686, "c": 5.759}, "sites": [["Ca", "8j", 0.2263, 0.3601, 0], ["Pt", "4a", 0, 0, 0.25], ["Pt", "8j", 0.0976, 0.645, 0], ["Ga", "4b", 0.5, 0, 0.25], ["Ga", "8g", 0, 0.2101, 0.25], ["Ga", "8j", 0.1688, 0.0953, 0]], "relaxed_in": "r²SCAN", "starting_structure": "a guess, made by putting other elements into another crystal's structure, and relaxing or resizing it with learned potentials"}, "ground_state": {"method": "r²SCAN", "program": "dft", "energy_above_hull_meV_per_atom": 0, "magnetic_order": "none"}, "notes_on_the_results": {"notes": ["By Löwdin's projections in the DFT code, Pt1's d orbitals hold 8.94 electrons, and dxy + dx²−y² − (dxz + dyz)/2 − dz² is −0.05, with z along the axis of Vzz; Pt2's d orbitals hold 9.02 electrons, and dxy + dx²−y² − (dxz + dyz)/2 − dz² is +0.11, with z along the axis of Vzz. These counts move charge from anions to cations, so they compare only between sites with like neighbours, and to about 0.03 electron. A positive imbalance makes Vzz more positive, but uneven p orbitals, which aren't counted, often outweigh it.", "The gradient at Pt1 and Pt2 is what is left of large parts that cancel.", "At Ca, Ga1, Ga2 and Ga3, a coarser mesh of k-points may change the gradient by up to a quarter, or by 0.04 × 10²¹ V/m² where it is small.", "We haven't compared a gradient at Pt1 and Pt2 with measurement, so the known error doesn't cover it.", "Where the asymmetry is near 1, Vzz's sign and axis say little.", "The remaining notes are on the crystal's structure and ground state.", "Learned potentials relaxed some other structures of this formula and put them higher, and DFT didn't calculate them, so one may still be lower."]}, "run_times": {"this_property": ["r²SCAN single point with electric field gradients (20 atoms, 540 k-points): 2.6 min on 4 vCPUs (Intel Xeon).", "r²SCAN single point with electric field gradients on a coarser k-mesh as a check (20 atoms, 288 k-points): 1.9 min on 4 vCPUs (Intel Xeon).", "r²SCAN single point (20 atoms, 288 k-points): 57 s on 16 vCPUs (Intel Xeon).", "Together these used 33 vCPU-minutes."]}}